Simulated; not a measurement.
{"material": "Al₃Sc(111) on SrHfO₃(001) (orthorhombic perovskite structure)", "family": "metal films on oxides and halides", "design": {"metal": "Al3Sc(111)", "substrate": "SrHfO3(001)"}, "interface": "Al₃Sc(111) on SrHfO₃(001) (orthorhombic perovskite structure)", "metal_structure": "L1₂", "model": "A clean film on a clean face, at 0 K. It is strained to a common cell with at least six of its atoms to a layer, and never to a smaller one or a multiple of that, even where the two lattices match, so it usually meets the face at many different sites. The work of adhesion is the work to part them, or twice the metal's surface energy if that is less. The contact angle follows from it by the Young–Dupré equation.", "method": "r²SCAN+rVV10 with PAW at 450 eV, in the DFT code. The learned potential PET-MAD searched for the face's reconstruction and the film's placing, and DFT relaxed the lowest that it found, with the ceramic's lower half held and the film's outer layers rigid. There is no dipole correction. Each material's crystal and surface energy, and an insulator's band edges, were calculated once beforehand, and aren't among this design's timed runs.", "check_against_measurements": {"summary": "The work of adhesion was compared with published wetting, mostly read at second hand (Harding 1970, Ogino 1973, Li 1992, Gladkikh 2015, and others). Nearly all is of liquid drops, whose works were divided by 0.78, the median ratio of the liquids' measured tensions to the calculated surface energies. On 46 pairs, changes were 0.73 J/m² off, against 0.84 for predicting none, but changes of substrate alone were no better than predicting none, and Fe, Co and Ni on silica came out about 1 J/m² too low. So the least change is supported only for a change of metal. A single contact angle, fitted to all pairs, does better, at 0.60. Pairs that reacted in the laboratory were left out, though some are allowed here, such as Ti on MgO. The angle was not scored, and the height and the barrier are unchecked. Three pairs that were found later, on Y₂O₃ and BaTiO₃, were missed by 0.4 to 0.6 J/m², and leave those figures nearly as they are. Only 16 of the listed crystals were compared, so the rest are unchecked, as are films of Sb, Bi and compounds.", "properties": {"work of adhesion": {"bar": "missed, with an error in a change of 0.73 J/m² where at most 0.45 was allowed, and 73% of signs right where 80% were needed", "least_change_taken_as_resolved": "0.8 J/m²"}}, "failed": {"a work of adhesion's change between two substrates": "an error in a change of 0.68 J/m², against a bar of 0.45 and 0.60 for predicting no change"}}, "warnings": ["The film is perfectly ordered, and none of its elements is let gather at a face. Its contact angle is only formal."], "work_of_adhesion_J_per_m2": 1.33, "work_to_part_J_per_m2": 1.33, "work_to_part_before_sides_relax_J_per_m2": 2.2, "work_to_part_by_PET_MAD_J_per_m2": 1.05, "given_back_as_sides_relax_J_per_m2": {"film": 0.21, "ceramic": 0.67}, "contact_angle_degrees": 97, "metal_surface_energy_J_per_m2": 1.5, "ceramic_surface_energy_mean_of_both_faces_J_per_m2": 1.63, "first_layer_above_highest_ceramic_atom_angstrom": 1.58, "first_layer_to_nearest_ceramic_atom": {"Al–O": {"least_angstrom": 1.81, "mean_angstrom": 2.89, "film_atoms": 15, "film_atoms_near_the_least": 4, "near_means_within_angstrom": 0.35}, "Al–Sr": {"least_angstrom": 3.22, "mean_angstrom": 3.64, "film_atoms": 15, "film_atoms_near_the_least": 6, "near_means_within_angstrom": 0.35}, "Al–Hf": {"least_angstrom": 3.08, "mean_angstrom": 3.66, "film_atoms": 15, "film_atoms_near_the_least": 6, "near_means_within_angstrom": 0.35}, "Sc–O": {"least_angstrom": 2.03, "mean_angstrom": 2.45, "film_atoms": 5, "film_atoms_near_the_least": 3, "near_means_within_angstrom": 0.35}, "Sc–Sr": {"least_angstrom": 3.28, "mean_angstrom": 3.64, "film_atoms": 5, "film_atoms_near_the_least": 2, "near_means_within_angstrom": 0.35}, "Sc–Hf": {"least_angstrom": 3.3, "mean_angstrom": 3.59, "film_atoms": 5, "film_atoms_near_the_least": 3, "near_means_within_angstrom": 0.35}}, "in_the_top_angstrom_of_a_cell_of_the_bare_face": "4 O, 2 Sr and 2 Hf", "area_angstrom2": 141.2, "film_principal_strains": [0.0506, -0.0677], "angle_as_laid_between_film_shortest_in_plane_bond_and_face_shortest_repeat_degrees": 0.0, "k_mesh": [5, 1, 1], "electron_barrier_with_HSE06_edges_eV": 1.4, "ceramic_HSE06_gap_on_its_mesh_eV": 5.88, "barrier_range_over_the_middle_atoms_eV": 0.65, "barrier_definition": "The bulk's HSE06 conduction edge, lined up on the electrostatic potential at the slab's middle atoms, less the slab's r²SCAN+rVV10 Fermi level. The range is the span of those atoms' line-ups. That span is between single sites of a thin, relaxed slab, and isn't the mean's error. In 173 test designs the innermost atoms alone moved the mean by at most about 0.25 eV.", "bulk_HSE06_and_r2SCAN_edges_seconds_on_16_CPUs": 79, "crystals": ["SrHfO₃ is indexed in Pnma, with a = 5.781 Å, b = 8.139 Å, c = 5.754 Å, as DFT relaxed it. It started from the Materials Project's entry mp-3378, which PET-MAD relaxed first.", "Al₃Sc is indexed in Pm-3m, with a = 4.079 Å, as DFT relaxed it. It started from the Materials Project's entry mp-2121, which PET-MAD relaxed first."], "structure_relaxed_by_PET_MAD": {"cell_angstrom": [[5.781, 0.0, 0.0], [0.0, 24.418, 0.0], [0.0, 0.0, 30.789]], "elements": ["O", "O", "O", "O", "O", "O", "O", "O", "O", "Sr", "Sr", "Sr", "Hf", "Hf", "Hf", "Hf", "Hf", "Hf", "Sr", "Sr", "Sr", "O", "O", "O", "O", "O", "O", "O", "O", "O", "O", "O", "O", "O", "O", "O", "O", "O", "O", "Sr", "Sr", "Sr", "Hf", "Hf", "Hf", "Hf", "Hf", "Hf", "Sr", "Sr", "Sr", "O", "O", "O", "O", "O", "O", "O", "O", "O", "O", "O", "O", "O", "O", "O", "O", "O", "O", "Sr", "Sr", "Sr", "Hf", "Hf", "Hf", "Hf", "Hf", "Hf", "Sr", "Sr", "Sr", "O", "O", "O", "O", "O", "O", "O", "O", "O", "O", "O", "O", "O", "O", "O", "O", "O", "O", "Sr", "Sr", "Sr", "Hf", "Hf", "Hf", "Hf", "Hf", "Hf", "Sr", "Sr", "Sr", "O", "O", "O", "O", "O", "O", "O", "O", "O", "Al", "Al", "Al", "Al", "Al", "Al", "Al", "Al", "Al", "Al", "Al", "Al", "Al", "Al", "Al", "Sc", "Sc", "Sc", "Sc", "Sc", "Al", "Al", "Al", "Al", "Al", "Al", "Al", "Al", "Al", "Al", "Al", "Al", "Al", "Al", "Al", "Sc", "Sc", "Sc", "Sc", "Sc", "Al", "Al", "Al", "Al", "Al", "Al", "Al", "Al", "Al", "Al", "Al", "Al", "Al", "Al", "Al", "Sc", "Sc", "Sc", "Sc", "Sc", "Al", "Al", "Al", "Al", "Al", "Al", "Al", "Al", "Al", "Al", "Al", "Al", "Al", "Al", "Al", "Sc", "Sc", "Sc", "Sc", "Sc"], "positions_angstrom": [[3.882, 8.093, 5.5], [3.882, 16.233, 5.5], [3.882, 24.372, 5.5], [3.882, 4.115, 5.5], [3.882, 12.255, 5.5], [3.882, 20.394, 5.5], [0.201, 2.034, 6.038], [0.201, 10.174, 6.038], [0.201, 18.313, 6.038], [2.731, 6.104, 6.349], [2.731, 14.244, 6.349], [2.731, 22.383, 6.349], [5.54, 0.048, 6.476], [5.54, 8.187, 6.476], [5.54, 16.326, 6.476], [5.539, 4.021, 6.476], [5.539, 12.161, 6.476], [5.539, 20.3, 6.476], [2.749, 2.035, 6.189], [2.749, 10.174, 6.189], [2.749, 18.313, 6.189], [0.145, 6.104, 6.472], [0.145, 14.243, 6.472], [0.145, 22.383, 6.472], [1.655, 3.899, 7.608], [1.655, 12.039, 7.608], [1.655, 20.178, 7.608], [1.655, 0.17, 7.608], [1.655, 8.309, 7.608], [1.655, 16.448, 7.608], [4.643, 0.25, 8.194], [4.643, 8.389, 8.194], [4.643, 16.528, 8.194], [4.643, 3.819, 8.194], [4.643, 11.958, 8.194], [4.643, 20.098, 8.194], [3.046, 6.104, 8.876], [3.046, 14.244, 8.876], [3.046, 22.383, 8.876], [0.161, 2.034, 9.342], [0.161, 10.174, 9.342], [0.161, 18.313, 9.342], [2.835, 24.402, 9.261], [2.835, 8.123, 9.261], [2.835, 16.262, 9.261], [2.835, 4.086, 9.261], [2.835, 12.225, 9.261], [2.835, 20.364, 9.261], [5.63, 6.104, 9.324], [5.63, 14.243, 9.324], [5.63, 22.383, 9.324], [2.79, 2.035, 9.632], [2.79, 10.174, 9.632], [2.79, 18.313, 9.632], [1.257, 4.371, 10.546], [1.257, 12.51, 10.546], [1.257, 20.65, 10.546], [1.257, 7.838, 10.546], [1.257, 15.977, 10.546], [1.257, 24.116, 10.546], [4.14, 7.908, 10.985], [4.107, 16.069, 11.008], [4.113, 24.176, 11.007], [4.144, 4.28, 10.999], [4.129, 12.463, 10.973], [4.112, 20.544, 10.994], [5.797, 2.011, 11.928], [5.758, 10.185, 11.921], [5.805, 18.3, 11.82], [2.742, 6.113, 12.118], [2.732, 14.233, 12.1], [2.729, 22.364, 12.12], [5.755, 24.39, 12.206], [5.761, 8.112, 12.21], [5.735, 16.29, 12.194], [5.776, 4.086, 12.21], [5.758, 12.232, 12.172], [5.751, 20.324, 12.178], [2.965, 1.986, 12.157], [2.999, 10.18, 12.148], [2.978, 18.289, 12.146], [0.092, 6.1, 12.581], [0.114, 14.285, 12.484], [0.074, 22.336, 12.512], [1.84, 3.924, 13.257], [1.773, 12.093, 13.295], [1.69, 20.023, 13.433], [1.703, 0.045, 13.417], [1.787, 8.303, 13.303], [1.564, 16.569, 13.647], [4.656, 0.135, 13.981], [4.667, 8.334, 13.955], [4.52, 16.589, 13.904], [4.753, 3.859, 14.003], [4.676, 12.106, 13.916], [4.572, 20.009, 13.893], [3.043, 6.119, 14.735], [3.147, 14.286, 14.588], [3.1, 22.315, 14.641], [5.879, 2.022, 15.236], [5.855, 10.277, 15.106], [5.893, 18.351, 15.138], [2.88, -0.038, 15.044], [2.856, 8.181, 14.974], [2.88, 16.229, 15.136], [2.897, 4.052, 14.929], [2.842, 12.257, 14.958], [2.86, 20.354, 15.045], [5.736, 6.107, 15.172], [5.668, 14.301, 14.928], [5.704, 22.344, 14.975], [2.818, 1.972, 15.051], [2.942, 10.24, 15.046], [2.857, 18.299, 15.666], [1.278, 4.112, 16.078], [1.146, 12.512, 16.01], [1.121, 20.549, 16.086], [1.108, 8.253, 16.051], [1.502, 15.417, 16.491], [1.337, 23.894, 16.403], [8.218, 23.397, 17.93], [5.997, 18.311, 18.383], [4.03, 37.816, 18.176], [7.349, 32.9, 17.818], [4.604, 28.323, 18.103], [4.048, 21.064, 17.998], [7.547, 16.131, 18.152], [5.444, 35.538, 18.357], [8.921, 30.681, 18.154], [6.429, 25.926, 18.422], [6.948, 20.851, 17.885], [4.578, 15.997, 17.988], [8.55, 35.366, 18.242], [5.979, 30.674, 18.475], [3.677, 25.792, 18.123], [5.375, 23.473, 18.169], [8.906, 18.465, 17.853], [6.977, 37.847, 17.824], [4.419, 33.04, 18.345], [7.546, 28.307, 18.03], [5.09, 24.983, 20.558], [8.551, 20.104, 20.393], [6.202, 15.221, 20.318], [4.072, 34.706, 20.594], [7.466, 29.811, 20.589], [6.88, 22.497, 20.462], [4.494, 17.614, 20.49], [8.145, 37.068, 20.482], [5.766, 32.236, 20.654], [3.382, 27.399, 20.494], [3.97, 22.518, 20.494], [7.451, 17.65, 20.561], [5.251, 37.16, 20.542], [8.652, 32.233, 20.566], [6.272, 27.427, 20.594], [8.007, 24.94, 20.563], [5.655, 20.093, 20.534], [3.319, 15.169, 20.553], [6.979, 34.63, 20.569], [4.551, 29.83, 20.663], [5.489, 21.68, 22.934], [8.957, 16.796, 22.934], [6.645, 36.33, 22.934], [4.333, 31.447, 22.934], [7.801, 26.563, 22.934], [3.754, 24.122, 22.934], [7.223, 19.238, 22.934], [4.911, 38.772, 22.934], [8.379, 33.889, 22.934], [6.067, 29.005, 22.934], [6.645, 24.122, 22.934], [4.333, 19.238, 22.934], [7.801, 38.772, 22.934], [5.489, 33.889, 22.934], [8.958, 29.005, 22.934], [8.379, 21.68, 22.934], [6.067, 16.796, 22.934], [3.754, 36.33, 22.934], [7.223, 31.447, 22.934], [4.911, 26.563, 22.934], [8.187, 23.308, 25.289], [5.874, 18.424, 25.289], [3.562, 37.958, 25.289], [7.03, 33.075, 25.289], [4.718, 28.191, 25.289], [4.14, 20.866, 25.289], [7.608, 15.982, 25.289], [5.296, 35.517, 25.289], [8.765, 30.633, 25.289], [6.452, 25.75, 25.289], [7.03, 20.866, 25.289], [4.718, 15.982, 25.289], [8.187, 35.517, 25.289], [5.874, 30.633, 25.289], [3.562, 25.75, 25.289], [5.296, 23.308, 25.289], [8.765, 18.424, 25.289], [6.452, 37.958, 25.289], [4.14, 33.075, 25.289], [7.608, 28.191, 25.289]]}, "structure_relaxed_by_DFT": {"cell_angstrom": [[5.781, 0.0, 0.0], [0.0, 24.418, 0.0], [0.0, 0.0, 30.789]], "elements": ["O", "O", "O", "O", "O", "O", "O", "O", "O", "Sr", "Sr", "Sr", "Hf", "Hf", "Hf", "Hf", "Hf", "Hf", "Sr", "Sr", "Sr", "O", "O", "O", "O", "O", "O", "O", "O", "O", "O", "O", "O", "O", "O", "O", "O", "O", "O", "Sr", "Sr", "Sr", "Hf", "Hf", "Hf", "Hf", "Hf", "Hf", "Sr", "Sr", "Sr", "O", "O", "O", "O", "O", "O", "O", "O", "O", "O", "O", "O", "O", "O", "O", "O", "O", "O", "Sr", "Sr", "Sr", "Hf", "Hf", "Hf", "Hf", "Hf", "Hf", "Sr", "Sr", "Sr", "O", "O", "O", "O", "O", "O", "O", "O", "O", "O", "O", "O", "O", "O", "O", "O", "O", "O", "Sr", "Sr", "Sr", "Hf", "Hf", "Hf", "Hf", "Hf", "Hf", "Sr", "Sr", "Sr", "O", "O", "O", "O", "O", "O", "O", "O", "O", "Al", "Al", "Al", "Al", "Al", "Al", "Al", "Al", "Al", "Al", "Al", "Al", "Al", "Al", "Al", "Sc", "Sc", "Sc", "Sc", "Sc", "Al", "Al", "Al", "Al", "Al", "Al", "Al", "Al", "Al", "Al", "Al", "Al", "Al", "Al", "Al", "Sc", "Sc", "Sc", "Sc", "Sc", "Al", "Al", "Al", "Al", "Al", "Al", "Al", "Al", "Al", "Al", "Al", "Al", "Al", "Al", "Al", "Sc", "Sc", "Sc", "Sc", "Sc", "Al", "Al", "Al", "Al", "Al", "Al", "Al", "Al", "Al", "Al", "Al", "Al", "Al", "Al", "Al", "Sc", "Sc", "Sc", "Sc", "Sc"], "positions_angstrom": [[3.882, 8.093, 5.5], [3.882, 16.233, 5.5], [3.882, 24.372, 5.5], [3.882, 4.115, 5.5], [3.882, 12.255, 5.5], [3.882, 20.394, 5.5], [0.201, 2.034, 6.038], [0.201, 10.174, 6.038], [0.201, 18.313, 6.038], [2.731, 6.104, 6.349], [2.731, 14.244, 6.349], [2.731, 22.383, 6.349], [5.54, 0.048, 6.476], [5.54, 8.187, 6.476], [5.54, 16.326, 6.476], [5.539, 4.021, 6.476], [5.539, 12.161, 6.476], [5.539, 20.3, 6.476], [2.749, 2.035, 6.189], [2.749, 10.174, 6.189], [2.749, 18.313, 6.189], [0.145, 6.104, 6.472], [0.145, 14.243, 6.472], [0.145, 22.383, 6.472], [1.655, 3.899, 7.608], [1.655, 12.039, 7.608], [1.655, 20.178, 7.608], [1.655, 0.17, 7.608], [1.655, 8.309, 7.608], [1.655, 16.448, 7.608], [4.643, 0.25, 8.194], [4.643, 8.389, 8.194], [4.643, 16.528, 8.194], [4.643, 3.819, 8.194], [4.643, 11.958, 8.194], [4.643, 20.098, 8.194], [3.046, 6.104, 8.876], [3.046, 14.244, 8.876], [3.046, 22.383, 8.876], [0.161, 2.034, 9.342], [0.161, 10.174, 9.342], [0.161, 18.313, 9.342], [2.835, 24.402, 9.261], [2.835, 8.123, 9.261], [2.835, 16.262, 9.261], [2.835, 4.086, 9.261], [2.835, 12.225, 9.261], [2.835, 20.364, 9.261], [5.63, 6.104, 9.324], [5.63, 14.243, 9.324], [5.63, 22.383, 9.324], [2.79, 2.035, 9.632], [2.79, 10.174, 9.632], [2.79, 18.313, 9.632], [1.257, 4.371, 10.546], [1.257, 12.51, 10.546], [1.257, 20.65, 10.546], [1.257, 7.838, 10.546], [1.257, 15.977, 10.546], [1.257, 24.116, 10.546], [4.142, 7.896, 10.947], [4.104, 16.057, 10.971], [4.108, 24.164, 10.972], [4.146, 4.29, 10.958], [4.129, 12.475, 10.935], [4.113, 20.55, 10.952], [5.788, 2.006, 11.889], [5.729, 10.183, 11.882], [5.786, 18.294, 11.787], [2.736, 6.107, 12.117], [2.733, 14.231, 12.104], [2.722, 22.351, 12.117], [5.739, 24.388, 12.201], [5.755, 8.112, 12.207], [5.727, 16.29, 12.195], [5.772, 4.081, 12.206], [5.753, 12.23, 12.169], [5.744, 20.317, 12.172], [2.965, 1.979, 12.199], [3.013, 10.187, 12.177], [2.985, 18.269, 12.173], [0.069, 6.097, 12.547], [0.093, 14.284, 12.444], [0.038, 22.333, 12.467], [1.821, 3.93, 13.232], [1.751, 12.084, 13.279], [1.688, 20.035, 13.378], [1.664, 0.019, 13.413], [1.779, 8.304, 13.269], [1.519, 16.553, 13.649], [4.623, 0.138, 13.944], [4.664, 8.329, 13.93], [4.47, 16.59, 13.851], [4.724, 3.839, 13.96], [4.653, 12.122, 13.876], [4.557, 19.998, 13.851], [3.01, 6.117, 14.684], [3.134, 14.278, 14.566], [3.104, 22.313, 14.613], [5.858, 2.028, 15.23], [5.81, 10.296, 15.087], [5.875, 18.344, 15.123], [2.843, -0.056, 15.035], [2.832, 8.177, 14.952], [2.858, 16.22, 15.152], [2.872, 4.05, 14.927], [2.814, 12.26, 14.963], [2.834, 20.343, 15.025], [5.731, 6.103, 15.146], [5.645, 14.308, 14.896], [5.669, 22.339, 14.933], [2.788, 1.959, 14.972], [2.981, 10.239, 14.988], [2.832, 18.299, 15.612], [1.246, 4.096, 16.041], [1.105, 12.515, 15.967], [1.091, 20.552, 16.016], [1.096, 8.29, 16.001], [1.501, 15.337, 16.487], [1.323, 23.815, 16.402], [8.199, 23.387, 17.922], [6.001, 18.273, 18.336], [3.984, 37.801, 18.108], [7.298, 32.923, 17.765], [4.556, 28.356, 18.026], [4.004, 21.093, 17.944], [7.573, 16.123, 18.11], [5.424, 35.534, 18.311], [8.881, 30.712, 18.098], [6.327, 26.0, 18.406], [6.876, 20.828, 17.81], [4.557, 15.985, 17.912], [8.534, 35.377, 18.155], [5.933, 30.704, 18.392], [3.584, 25.836, 18.048], [5.358, 23.511, 18.083], [8.89, 18.47, 17.838], [6.914, 37.869, 17.792], [4.356, 33.068, 18.336], [7.487, 28.347, 18.01], [5.074, 24.988, 20.521], [8.54, 20.117, 20.346], [6.226, 15.225, 20.309], [4.057, 34.715, 20.562], [7.421, 29.836, 20.548], [6.857, 22.512, 20.389], [4.517, 17.602, 20.453], [8.138, 37.068, 20.439], [5.754, 32.235, 20.61], [3.381, 27.392, 20.433], [3.967, 22.532, 20.454], [7.462, 17.662, 20.528], [5.233, 37.163, 20.494], [8.62, 32.238, 20.527], [6.258, 27.443, 20.569], [7.982, 24.948, 20.491], [5.638, 20.092, 20.457], [3.328, 15.157, 20.478], [6.964, 34.635, 20.493], [4.52, 29.834, 20.591], [5.494, 21.68, 22.88], [8.963, 16.796, 22.88], [6.65, 36.33, 22.88], [4.338, 31.447, 22.88], [7.807, 26.563, 22.88], [3.76, 24.122, 22.88], [7.228, 19.238, 22.88], [4.916, 38.772, 22.88], [8.385, 33.889, 22.88], [6.072, 29.005, 22.88], [6.65, 24.122, 22.88], [4.338, 19.238, 22.88], [7.807, 38.772, 22.88], [5.494, 33.889, 22.88], [8.963, 29.005, 22.88], [8.385, 21.68, 22.88], [6.072, 16.796, 22.88], [3.76, 36.33, 22.88], [7.228, 31.447, 22.88], [4.916, 26.563, 22.88], [8.192, 23.308, 25.236], [5.88, 18.424, 25.236], [3.567, 37.958, 25.236], [7.036, 33.075, 25.236], [4.723, 28.191, 25.236], [4.145, 20.866, 25.236], [7.614, 15.982, 25.236], [5.302, 35.517, 25.236], [8.77, 30.633, 25.236], [6.458, 25.75, 25.236], [7.036, 20.866, 25.236], [4.723, 15.982, 25.236], [8.192, 35.517, 25.236], [5.88, 30.633, 25.236], [3.567, 25.75, 25.236], [5.302, 23.308, 25.236], [8.77, 18.424, 25.236], [6.458, 37.958, 25.236], [4.145, 33.075, 25.236], [7.614, 28.191, 25.236]]}, "notes_on_the_results": {"warnings": ["The ceramic's top, from which the height is taken, is at its highest O, and 0.51 Å above the bare face's. Of the atoms in its outer 1 Å, 3 of 12 O have risen by 0.18 to 0.51 Å, 1 of 6 Hf has risen by 0.16 Å, 5 of 12 O have sunk by 0.31 to 0.46 Å and 4 of 6 Sr have sunk by 0.17 to 0.23 Å. The rest have kept their heights within 0.1 Å."]}, "run_times": ["search of a film's placings with PET-MAD (200 atoms): 225 s on 16 vCPUs (AMD EPYC).", "r²SCAN+rVV10 relaxation of a slab, 5 runs (80 to 200 atoms): 115 to 1,901 s each on 16 vCPUs (AMD EPYC, Intel Xeon).", "r²SCAN+rVV10 levels of a slab (200 atoms): 152 s on 16 vCPUs (AMD EPYC)."]}